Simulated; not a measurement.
{"formula": "Li2AgVS4", "space_group": "P-42m", "property": "orbital make-up of the electronic states", "method": {"name": "r²SCAN+rVV10, with Löwdin's projections of the states", "program": "our DFT code", "known_error": "In our tests on 61 crystals, our DFT code and VASP agreed within 0.05 eV on a centre and 1 point on a share nine times in ten, but another choice of orbitals often changes a share by 10 to 60% of itself, and typically moves a centre by 0.1 eV, or by 0.3 for an early metal's d and 0.7 for a metal's p."}, "notes": ["Our DFT code projects the states on free atoms' orbitals, made orthogonal by Löwdin's method, and our own script averages over energy, so counts and shares are approximate.", "A shell's centre is the mean energy of the middle 80% of its filled states, over all its element's atoms, and its marks are the means around their 10% and 90% points. Its count includes its share of the bonds, so a formally empty shell has one too.", "Energies are from the valence-band top, and states are counted down to −12 eV, or −17 for V 3d and S 3p. A shell may have gaps between its marks, so its centre is a mean and needn't be a level. Weight in a distant band can pull a mark far out, and the centre too.", "The shares of the highest filled and the lowest empty state are means over any states that are degenerate with them. Those within 0.3 eV can differ, since a flatter band nearby can outweigh that state.", "The rest of the states lies in shells that aren't named, such as most elements' outer s, or in no orbital, as between the atoms. Most metals' empty p shells aren't projected on, so their neighbours' counts and shares take in part of that weight.", "The remaining notes are on the crystal's structure and ground state.", "r²SCAN+rVV10 puts Cu's and Ag's filled d levels too high, so such a compound's gap is typically 0.6 to 1.1 eV too narrow, and can close."], "values": {"filled_shells": {"Ag 4d": {"electrons_per_atom": 9.7, "centre_eV": -3.45, "lower_mark_eV": -4.4, "upper_mark_eV": -1.3}, "V 3d": {"electrons_per_atom": 3.8, "centre_eV": -2.65, "lower_mark_eV": null, "upper_mark_eV": -1.8}, "S 3p": {"electrons_per_atom": 4.8, "centre_eV": -2.31, "lower_mark_eV": -4.0, "upper_mark_eV": -0.6}}, "shares_within_0.3_eV_of_the_valence_band_top_percent": {"S 3p": 79, "Ag 4d": 17, "V 3d": 2, "the rest": 2}, "shares_within_0.3_eV_of_the_conduction_band_bottom_percent": {"V 3d": 69, "S 3p": 24, "Ag 4d": 2, "the rest": 6}, "shares_of_the_highest_filled_state_percent": {"S 3p": 81, "Ag 4d": 16, "V 3d": 2, "the rest": 1}, "shares_of_the_lowest_empty_state_percent": {"V 3d": 72, "S 3p": 20, "Ag 4d": 1, "the rest": 7}}, "structure": {"cell": {"a": 5.926, "c": 5.744}, "sites": [["Li", "2e", 0.5, 0, 0], ["Ag", "1b", 0.5, 0.5, 0.5], ["V", "1d", 0.5, 0.5, 0], ["S", "4n", 0.2813, 0.2813, 0.2035]], "relaxed_in": "r²SCAN+rVV10", "starting_structure": "a calculated one, made by putting other elements into a structure from the Materials Project or the Crystallography Open Database and relaxing it with the learned potential PET-OMat"}, "ground_state": {"method": "r²SCAN+rVV10", "program": "our DFT code", "energy_above_hull_meV_per_atom": 37, "magnetic_order": "none"}, "notes_on_the_results": {"notes": ["Part of V 3d lies far down, among the s bands, which pull its lower mark down to −6.1 eV, so that isn't given as a value.", "The remaining notes are on the crystal's structure and ground state.", "The crystal's relaxation began in space group Cmm2 with 8 atoms in the primitive cell, and ended within 0.03 Å of the higher symmetry of space group P-42m."]}, "run_times": {"this_property": ["Our DFT code, r²SCAN+rVV10 single point with density of states (8 atoms, 5×5×5 k-mesh, 10×10×10 k-mesh for the density of states): 14 s on 16 vCPUs (AMD EPYC)."]}}